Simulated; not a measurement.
{"formula": "MgIn", "space_group": "P4/mmm", "property": "surface energy and work function", "of": {"face": "(1 0 1)", "termination": "MgIn, with MgIn at 2.59 Å beneath it as cut"}, "method": {"name": "r²SCAN on a slab", "program": "dft", "known_error": "In our r²SCAN tests, work functions were 0.2 eV too low on average and up to 0.7 (37 faces of 16 crystals), and five elements' mean surface energies within 21% of measurement; compounds' are untested."}, "notes": ["The surface stress is rough: in our test on one face of a metal, it went from 0.8 to 1.9 N/m with the mesh and the thickness.", "The cut breaks 22.9 Mg–In (3.16 Å), 5.7 In–In (3.22 Å) and 5.7 Mg–Mg (3.22 Å) bonds per nm², for the two new faces together.", "The slab is bare and stoichiometric. A learned potential (PET-OMat) chose its cut and starting positions, from which r²SCAN relaxed it. A reconstruction may have been missed, and no other thickness was tried."], "structure": {"cell": {"a": 3.218, "c": 4.38}, "sites": [["Mg", "1a", 0, 0, 0], ["In", "1d", 0.5, 0.5, 0.5]], "relaxed_in": "r²SCAN", "starting_structure": "a measured one from the Crystallography Open Database", "slab": {"atoms": 12, "thickness_A": 15.6, "surface_cell": {"a": 3.22, "b": 5.43, "gamma": 90.0}}}, "values": {"surface_energy_J_per_m2": 0.52, "work_function_eV": 3.81, "tensile_surface_stress_averaged_over_directions_N_per_m": 1.2, "outer_atoms_move_out_from_slab_middle_A": {"Mg": 0.01, "In": 0.04}}, "ground_state": {"method": "r²SCAN", "program": "dft", "energy_above_hull_meV_per_atom": 0, "magnetic_order": "none"}, "run_times": {"this_property": ["The learned potential PET-OMat, first guess at the structure, which DFT may not use (2 atoms): 7 s on 4 vCPUs (Intel Xeon).", "The learned potential PET-OMat, screening and relaxations of candidate slabs, 3 runs (at most 112 atoms): from 12 s (1 face) to 42 s (12 faces) on 16 vCPUs (Intel Xeon), summing to 68 s.", "r²SCAN relaxation in a fixed cell, 5 runs (cell with vacuum): from 11 s (12 atoms, 84 k-points, 4 steps) to 22 s (20 atoms, 60 k-points, 5 steps) on 16 vCPUs (AMD EPYC), summing to 85 s.", "r²SCAN relaxation in a fixed cell (8 atoms, 144 k-points, cell with vacuum, 4 steps): 24 s on 4 vCPUs (AMD EPYC).", "r²SCAN single point, 4 runs (cell with vacuum): from 11 s (12 atoms, 170 k-points) to 26 s (20 atoms, 119 k-points) on 16 vCPUs (AMD EPYC), summing to 73 s.", "r²SCAN single point, 7 runs: from 8 s (2 atoms, 4,335 k-points) to 44 s (10 atoms, 221 k-points, cell with vacuum) on 4 vCPUs (AMD EPYC), summing to 2.6 min.", "Together these used 73 vCPU-minutes.", "These runs were for 6 cuts of its faces together."]}}